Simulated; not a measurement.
{"formula": "GeSiON2", "space_group": "P2_1", "property": "infrared spectrum", "method": {"name": "r²SCAN, from the harmonic vibrations at Γ and the Born charges", "program": "dft", "known_error": "In our tests of r²SCAN on 200 measured infrared and Raman lines of 41 crystals, half of the frequencies were within 1.6% and nine in ten within 7%, soft ones worst, but no intensity was compared with a measurement."}, "notes": ["By symmetry, the optical modes are 14A + 13B, seen in both Raman and infrared spectra.", "Only a few kinds of bond are examined in naming a mode's motion, so it may also stretch others.", "The lines are at their harmonic, transverse frequencies. Stability away from Γ wasn't calculated. Intensities are areas, averaged over directions and for a mole of the formula as it's written. A relative one has the largest as 100. Brackets give the direction of the field that is absorbed. Only the main shares of the kinetic energy are given.", "The remaining notes are on the crystal's structure and ground state.", "The gap in r²SCAN is typically 20 to 30% too narrow, by our tests."], "values": {"infrared_active_lines": 27, "strongest_line_cm-1": 871, "its_intensity_km_per_mol": 1257, "total_intensity_km_per_mol": 5096, "highest_polar_longitudinal_frequency_cm-1": 1120, "lines": [{"frequency_cm-1": 165, "symmetry": "A (∥ b)", "relative_intensity": 0, "raman_active": true, "kinetic_energy": "Ge 51%, O 34%"}, {"frequency_cm-1": 192, "symmetry": "A (∥ b)", "relative_intensity": 0, "raman_active": true, "kinetic_energy": "Ge 53%, O 24%"}, {"frequency_cm-1": 200, "symmetry": "B (⊥ b)", "relative_intensity": 0, "raman_active": true, "kinetic_energy": "O 74%, N 23%"}, {"frequency_cm-1": 226, "symmetry": "A (∥ b)", "relative_intensity": 0, "raman_active": true, "kinetic_energy": "N 49%, O 29%"}, {"frequency_cm-1": 278, "symmetry": "B (⊥ b)", "relative_intensity": 3, "raman_active": true, "kinetic_energy": "Ge 46%, O 36%"}, {"frequency_cm-1": 287, "symmetry": "A (∥ b)", "relative_intensity": 7, "raman_active": true, "kinetic_energy": "O 53%, Ge 37%"}, {"frequency_cm-1": 315, "symmetry": "B (⊥ b)", "relative_intensity": 2, "raman_active": true, "kinetic_energy": "Ge 50%, O 25%, Si 17%"}, {"frequency_cm-1": 337, "symmetry": "A (∥ b)", "relative_intensity": 2, "raman_active": true, "kinetic_energy": "Ge 33%, Si 28%, N 25%"}, {"frequency_cm-1": 345, "symmetry": "A (∥ b)", "relative_intensity": 0, "raman_active": true, "kinetic_energy": "N 76%"}, {"frequency_cm-1": 350, "symmetry": "B (⊥ b)", "relative_intensity": 10, "raman_active": true, "kinetic_energy": "N 60%, O 18%, Ge 17%"}, {"frequency_cm-1": 418, "symmetry": "B (⊥ b)", "relative_intensity": 20, "raman_active": true, "kinetic_energy": "N 65%, Ge 19%"}, {"frequency_cm-1": 433, "symmetry": "A (∥ b)", "relative_intensity": 5, "raman_active": true, "kinetic_energy": "N 39%, Si 31%, O 17%"}, {"frequency_cm-1": 493, "symmetry": "B (⊥ b)", "relative_intensity": 0, "raman_active": true, "kinetic_energy": "Si 46%, Ge 33%, N 18%"}, {"frequency_cm-1": 530, "symmetry": "A (∥ b)", "relative_intensity": 1, "raman_active": true, "kinetic_energy": "Si 61%, N 17%"}, {"frequency_cm-1": 580, "symmetry": "B (⊥ b)", "relative_intensity": 4, "raman_active": true, "kinetic_energy": "Si 46%, N 22%, O 20%"}, {"frequency_cm-1": 591, "symmetry": "A (∥ b)", "relative_intensity": 0, "raman_active": true, "kinetic_energy": "Si 51%, O 24%, Ge 20%"}, {"frequency_cm-1": 627, "symmetry": "B (⊥ b)", "relative_intensity": 1, "raman_active": true, "kinetic_energy": "Si 69%"}, {"frequency_cm-1": 816, "symmetry": "A (∥ b)", "relative_intensity": 70, "raman_active": true, "kinetic_energy": "N 85%"}, {"frequency_cm-1": 821, "symmetry": "B (⊥ b)", "relative_intensity": 37, "raman_active": true, "kinetic_energy": "N 86%"}, {"frequency_cm-1": 827, "symmetry": "A (∥ b)", "relative_intensity": 22, "raman_active": true, "kinetic_energy": "N 87%"}, {"frequency_cm-1": 871, "symmetry": "B (⊥ b)", "relative_intensity": 100, "raman_active": true, "kinetic_energy": "N 70%, Si 24%", "motion": "stretches Si–N"}, {"frequency_cm-1": 928, "symmetry": "A (∥ b)", "relative_intensity": 0, "raman_active": true, "kinetic_energy": "N 75%, Si 18%", "motion": "stretches Si–N"}, {"frequency_cm-1": 936, "symmetry": "A (∥ b)", "relative_intensity": 22, "raman_active": true, "kinetic_energy": "N 62%, O 20%, Si 18%", "motion": "stretches Si–N"}, {"frequency_cm-1": 936, "symmetry": "B (⊥ b)", "relative_intensity": 30, "raman_active": true, "kinetic_energy": "N 78%", "motion": "stretches Si–N"}, {"frequency_cm-1": 954, "symmetry": "B (⊥ b)", "relative_intensity": 27, "raman_active": true, "kinetic_energy": "N 84%", "motion": "stretches Si–N"}, {"frequency_cm-1": 1002, "symmetry": "B (⊥ b)", "relative_intensity": 31, "raman_active": true, "kinetic_energy": "O 63%, N 25%", "motion": "stretches Si–O"}, {"frequency_cm-1": 1012, "symmetry": "A (∥ b)", "relative_intensity": 9, "raman_active": true, "kinetic_energy": "O 54%, N 32%", "motion": "stretches Si–O and Si–N"}]}, "structure": {"cell": {"a": 5.355, "b": 4.981, "c": 5.374, "beta": 116.65}, "sites": [["Ge", "2a", 0.0245, 0, 0.177], ["Si", "2a", 0.3326, 0.4985, 0.4774], ["O", "2a", 0.2353, 0.4326, 0.7171], ["N", "2a", 0.0929, 0.3566, 0.1696], ["N", "2a", 0.3498, 0.8371, 0.4203]], "relaxed_in": "r²SCAN", "starting_structure": "a calculated one from the Materials Project"}, "ground_state": {"method": "r²SCAN", "program": "dft", "energy_above_hull_meV_per_atom": 50, "magnetic_order": "none"}, "notes_on_the_results": {"notes": ["The Born charges, as means over directions and each element's atoms, are 3.33 for Ge, 3.36 for Si, −2.01 for O and −2.34 for N. A line's dipole needn't follow from the mean Born charges, since their principal values run from −3.50 to −1.24 for O and from −3.03 to −1.26 for N."]}, "run_times": {"this_property": ["r²SCAN DFPT Γ-point phonons, permittivity and Born charges with their ground state (10 atoms, 72 k-points, further k-points of its own for the field's response): 15 s on 16 vCPUs (AMD EPYC)."]}}